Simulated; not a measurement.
{"formula": "Ca3ZnGe2", "space_group": "Pnma", "property": "relaxed structure and formation energy", "method": {"name": "r²SCAN", "program": "dft", "known_error": "On alloys and other crystals with few anions or none in our tests, it missed measured formation enthalpies by 0.05 eV per atom and volumes by 1.5% on average. Its competing phases and elements may have used any of our builds. Put on one zero, their energies agreed within 0.13 meV per atom in nine of ten, but about one magnetic run in fifty ended in another state."}, "notes": ["A learned potential took the relaxation's first steps, and DFT finished it. No distortion of lower symmetry was looked for, except any that an order of spins or orbitals brings, so the crystal may be unstable against one.", "The hull is built from a list of measured and predicted phases of these elements, in the same method. Most of those were relaxed by a learned potential and then loosely by DFT, which in a few left the potential's cell as it was.", "The states at the Fermi level are averaged over about 0.1 eV.", "A label such as Ca1 counts that element's sites, in the structure's order.", "The formation energy is relative to fcc Ca, hcp Zn and diamond Ge.", "Our list of phases has no other structure of this formula, so none was compared."], "structure": {"cell": {"a": 11.788, "b": 4.328, "c": 11.924}, "sites": [["Ca", "4c", 0.0584, 0.25, 0.1188], ["Ca", "4c", 0.2008, 0.25, 0.8136], ["Ca", "4c", 0.3734, 0.25, 0.0614], ["Zn", "4c", 0.1292, 0.25, 0.371], ["Ge", "4c", 0.3077, 0.25, 0.4896], ["Ge", "4c", 0.4714, 0.25, 0.8157]], "relaxed_in": "r²SCAN", "before_relaxation": {"source": "a calculated one from the Alexandria database", "space_group": "Pnma", "cell": {"a": 11.897, "b": 4.316, "c": 12.037}, "sites": [["Ca", "4c", 0.0579, 0.25, 0.1203], ["Ca", "4c", 0.2018, 0.25, 0.8094], ["Ca", "4c", 0.3741, 0.25, 0.0614], ["Zn", "4c", 0.1297, 0.25, 0.371], ["Ge", "4c", 0.3081, 0.25, 0.4912], ["Ge", "4c", 0.4731, 0.25, 0.8158]]}}, "values": {"formation_energy_eV_per_atom": -0.639, "energy_above_hull_meV_per_atom": 35, "cohesive_energy_eV_per_atom": 3.22, "band_gap_eV": 0.0, "states_at_fermi_level_per_eV_per_atom": 0.27, "unenhanced_sommerfeld_coefficient_mJ_per_K2_per_mol_of_atoms": 0.64, "density_g_per_cm3": 3.61, "volume_Å3_per_atom": 25.34, "magnetic_order": "none", "dimensions_of_bonding": 3, "is_polar": false, "nearest_neighbours_Å": {"Zn–Ge": 2.53, "Ca–Ge": 3.02, "Ca–Zn": 3.03}, "neighbours": {"Ca1": "5 Ge (2 at 3.09, 2 at 3.21 and 1 at 3.23 Å), 1 Zn at 3.12 Å and 5 Ca (1 at 3.78, 2 at 3.82 and 2 at 3.83 Å)", "Ca2": "4 Ge (2 at 3.02, 1 at 3.11 and 1 at 3.19 Å), 2 Zn at 3.03 Å and 5 Ca (1 at 3.59, 2 at 3.81 and 2 at 3.83 Å)", "Ca3": "3 Zn (1 at 3.12 and 2 at 3.14 Å), 5 Ge (1 at 3.15, 2 at 3.16 and 2 at 3.19 Å) and 4 Ca (1 at 3.59, 1 at 3.78 and 2 at 3.81 Å)", "Zn": "3 Ge (1 at 2.53 and 2 at 2.55 Å) and 6 Ca (2 at 3.03, 2 at 3.12 and 2 at 3.14 Å)", "Ge1": "1 Zn at 2.53 Å and 7 Ca at 3.02 to 3.23 Å", "Ge2": "2 Zn at 2.55 Å (116° apart) and 7 Ca at 3.11 to 3.21 Å"}, "lowest_mixture_of_other_formulas": [{"formula": "Ca2Ge", "space_group": "Pnma", "share_of_atoms": 0.5, "formation_energy_eV_per_atom": -0.723, "structure_is_from": "the Materials Project"}, {"formula": "CaZnGe", "space_group": "P6_3/mmc", "share_of_atoms": 0.5, "formation_energy_eV_per_atom": -0.624, "structure_is_from": "the Materials Project"}], "energy_above_that_mixture_meV_per_atom": 35}, "notes_on_the_results": {"notes": ["The relaxed crystal is itself among the listed phases, one from Alexandria.", "No moments survive from a start with parallel spins. The first, coarse run had moments, which died in the relaxation."]}, "run_times": {"relaxation_and_ground_state": ["The learned potential PET-MAD, first guess at the structure, which DFT may not use (24 atoms): 16 s on 4 vCPUs (AMD EPYC).", "r²SCAN single point (24 atoms, 20 k-points, spin-polarised): 74 s on 4 vCPUs (Intel Xeon).", "r²SCAN single point, 3 runs (24 atoms): from 7 s (72 k-points, light settings) to 13 s (144 k-points) on 16 vCPUs (AMD EPYC), summing to 32 s.", "r²SCAN relaxation (24 atoms, 84 k-points, spin-polarised, 6 steps): 2.2 min on 16 vCPUs (Intel Xeon).", "r²SCAN single point with band energies (24 atoms, 84 k-points, bands at 94 k-points): 25 s on 16 vCPUs (AMD EPYC).", "Together these used 56 vCPU-minutes."]}}